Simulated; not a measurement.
{"formula": "Ga4SnSb2Se", "space_group": "I-42m", "property": "spin–orbit splittings at the band edges", "method": {"name": "r²SCAN with spin–orbit coupling", "program": "dft", "known_error": "In our tests on 11 semiconductors with no atom heavier than tellurium, r²SCAN's split-off energies were typically 5% under the measured ones (in Carrier and Wei, arXiv:cond-mat/0403409), while its gaps are usually too narrow, and its spin splittings have had only one test against measurement (Sakano et al., arXiv:1205.3005)."}, "notes": ["The bands, and so the gap, were made self-consistent with spin–orbit coupling, with no atom moved.", "The remaining notes are on the crystal's structure and ground state.", "The ground state's two gaps alone don't show whether spin–orbit coupling has inverted the bands.", "With spin–orbit coupling a gap in r²SCAN+rVV10 is usually too narrow, unless the bands are inverted, so it needn't be nearer the real one than the gap without."], "caution": "Some of these results are doubtful; see the notes after them.", "structure": {"cell": {"a": 6.032, "c": 12.081}, "sites": [["Ga", "8i", 0.2473, 0.2473, 0.3778], ["Sn", "2a", 0, 0, 0], ["Sb", "4d", 0, 0.5, 0.25], ["Se", "2b", 0, 0, 0.5]], "relaxed_in": "r²SCAN+rVV10", "starting_structure": "a calculated one from the Alexandria database"}, "values": {"r²SCAN_gap_without_the_coupling_eV": 0.35, "r²SCAN_gap_with_the_coupling_eV": 0.23, "valence_top_at": "Γ", "conduction_bottom_at": "Γ", "valence_spin_splitting_meV": 0, "valence_spin_splitting_coefficient_α_eV_Å": 0.26, "conduction_spin_splitting_meV": 0, "conduction_spin_splitting_coefficient_α_eV_Å": 0.06}, "ground_state": {"method": "r²SCAN+rVV10", "program": "dft", "energy_above_hull_meV_per_atom": 47, "magnetic_order": "none"}, "notes_on_the_results": {"notes": ["In so narrow a gap the coupling may have inverted the bands, which this calculation doesn't check.", "r²SCAN's gap with the coupling, 0.23 eV, is well under HSE06's with spin–orbit coupling, 0.53, which can make the spin splittings many times too large.", "Without the coupling, the valence edge at Γ has three levels within 126 meV. With it, the second pair of levels there lies 63 meV lower than the first, and the third 582 meV lower. The closest fit to one threefold level has a split-off energy of 541 meV. That doesn't count as a value, since the coupling may have carried them past the other edge.", "Without the coupling, the conduction edge isn't a threefold level that lies clear of the other bands, so it gets no split-off energy.", "Spins at the valence edge: the band's two branches lie within 1 meV of each other. Near Γ they part by 2αk, with a linear coefficient α of 0.26 eV Å across [0 0 1] and next to nothing along it. The spins turn the opposite way to k as k goes round the point, in Dresselhaus's pattern. Their component along any one axis makes up at most 50% of their squared length, with each direction of k weighted by its splitting squared. By the same measure, Rashba's pattern makes up 0%.", "Spins at the conduction edge: the band's two branches lie within 1 meV of each other. Near Γ they part by 2αk, with a linear coefficient α of 0.06 eV Å across [0 0 1] and next to nothing along it. The spins turn the opposite way to k as k goes round the point, in Dresselhaus's pattern. Their component along any one axis makes up at most 50% of their squared length, with each direction of k weighted by its splitting squared. By the same measure, Rashba's pattern makes up 0%.", "The remaining notes are on the crystal's structure and ground state.", "In r²SCAN+rVV10, a gap as narrow as this crystal's is often half the real one, or less."]}, "run_times": {"this_property": ["r²SCAN single point, 2 runs (8 atoms): 7 s (75 k-points) and 12 s (200 k-points) on 4 vCPUs (AMD EPYC).", "r²SCAN single point with band energies, 3 runs (8 atoms, 5×5×5 k-mesh): from 8 s (bands at 3 k-points) to 19 s (bands at 70 k-points) on 4 vCPUs (AMD EPYC), summing to 38 s.", "r²SCAN+SOC single point with band energies (8 atoms, 75 k-points, with a search for the band edges over many further k-points): 19 s on 16 vCPUs (AMD EPYC).", "Together these used 8.9 vCPU-minutes."]}}